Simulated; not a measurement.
{"material": "amorphous Ge₄₀S₂₁Te₂₁Se₁₈", "family": "selector and phase-change alloys", "design": {"base": "Ge", "second": "Te", "second_percent": 21, "third": "S", "third_percent": 21, "fourth": "Se", "fourth_percent": 18}, "nominal_atomic_percent": {"Ge": 40.0, "S": 21.0, "Se": 18.0, "Te": 21.0}, "method": "One cell of this glass, which learned potentials quenched from the melt and DFT then relaxed. One cell's values scatter about the glass's. The melts were cooled under a load, which was chosen to bring six trial glasses near their measured densities. So fast a quench leaves more disorder than a real glass has, and the composition may really crystallise or unmix. VASP then calculated the cells in r²SCAN+rVV10 at one k-point, without spin. A cell counts as relaxed if no force is over 0.15 eV/Å. A learned potential proposes how the ions follow a strain or a field, and directions in which it slides are pinned. That can leave one cell's modulus a fifth too high. The moduli are Voigt's averages, an upper bound. Neighbours are counted within 0.4 Å of the sum of their covalent radii but not across four-membered rings, and their means are over the atoms. The mean bond length averages each kind of bond's median. The formation energy is from the elements' crystals and molecules, whose runs had their own cutoff and k-meshes, with no correction. The electrons' responses are plain r²SCAN's. The spectrum is of independent electrons on a finer mesh, with the empty bands raised by HSE06's shift. Tauc's line is fitted where α is 100,000 to 400,000 per cm. The index is at 1550 nm, from that spectrum alone. The index leaves out the defects' absorption, below the Tauc gap or under 0.25 eV in r²SCAN. A nearly gapless cell's index can be a fifth from the others'.", "check_against_measurements": {"summary": "Against measurements on chalcogenide films and glasses, this method's mean error, and its root-mean-square error in a change, were: density 3% low and 4% (32 cases, and 1 with no value); Young's modulus 14% low and 20% (32 cases); index 7% high and 11% (18 cases); dielectric constant κ 4% high and 24% (8 cases, and 2 with no value); Tauc gap 22% low and 29% (27 cases). Over amorphous materials of all sorts, they were 1% high and 2% for 50 bond lengths, and 1% high and 13% for 53 coordination numbers. Between like materials the Tauc gap did no better than predicting no change. There were too few cases to judge dielectric constant κ. No formation energy or thermal conductivity was compared.", "properties": {"density": {"bar": "met", "least_change_taken_as_resolved": "10%"}, "Young's modulus": {"bar": "missed, with an error in a change of 20%, against a bar of 13% and 44% for predicting no change", "least_change_taken_as_resolved": "22%"}, "refractive index": {"bar": "missed, with an error in a change of 11%, against a bar of 3.5% and 22% for predicting no change", "least_change_taken_as_resolved": "13%"}, "mean bond length": {"bar": "missed, with an error in a change of 2.7% among films, against a bar of 2% and 22% for predicting no change", "least_change_taken_as_resolved": "4%"}, "mean coordination number": {"bar": "missed, with an error in a change of 13% (15% among films), against a bar of 10% and 69% for predicting no change", "least_change_taken_as_resolved": "17%"}}, "failed": {"Tauc gap, between like materials": "an error in a change of 29%, against a bar of 9% and 24% for predicting no change"}}, "atoms_in_the_cell": {"Ge": 40, "S": 21, "Se": 18, "Te": 21}, "density_g_per_cm3": 4.409, "youngs_modulus_gpa": 25.201, "mean_coordination": 2.76, "mean_bond_length_angstrom": 2.444, "formation_energy_ev_per_atom": -0.111, "static_dielectric_constant": 16.128, "refractive_index": 3.174, "tauc_gap_ev": 0.892, "bulk_modulus_gpa": 19.592, "shear_modulus_gpa": 9.801, "electronic_dielectric_constant": 9.161, "hse06_gap_between_levels_at_gamma_ev": 1.099, "failures": [], "structure_from_the_learned_potential": {"cubic_cell_side_angstrom": 14.273, "positions_angstrom": {"Ge": [[6.012, 2.282, 7.03], [4.702, 12.254, 8.275], [7.773, 9.721, 8.824], [13.071, 5.54, 2.695], [1.078, 1.663, 10.302], [12.73, 3.026, 13.557], [3.008, 11.211, 1.395], [3.672, 8.712, 5.279], [11.38, 3.529, 4.581], [3.622, 8.147, 7.677], [9.425, 12.561, 11.913], [0.171, 6.957, 6.269], [14.084, 9.305, 9.304], [9.238, 1.467, 12.127], [8.447, 7.598, 6.328], [8.911, 1.161, 4.961], [1.734, 3.512, 11.835], [11.276, 9.404, 12.24], [4.558, 4.366, 7.552], [10.192, 2.305, 1.565], [6.629, 8.724, 1.298], [4.351, 14.208, 0.746], [13.742, 11.844, 2.062], [3.879, 3.683, 0.922], [3.785, 4.881, 11.291], [13.245, 2.247, 9.165], [13.725, 9.916, 13.612], [1.859, 12.413, 10.334], [6.655, 6.226, 4.639], [8.284, 13.835, 8.581], [4.331, 2.489, 4.11], [13.843, 13.625, 6.923], [8.127, 9.308, 13.655], [5.387, 7.296, 12.555], [5.252, 10.663, 2.29], [1.375, 2.259, 6.877], [10.784, 6.872, 5.606], [0.671, 5.621, 13.825], [0.646, 8.559, 2.669], [11.008, 8.255, 8.99]], "S": [[0.587, 0.74, 5.45], [10.036, 4.121, 2.89], [13.478, 3.7, 3.852], [12.441, 0.266, 8.431], [3.996, 12.903, 10.452], [2.364, 1.11, 8.529], [0.998, 3.153, 13.966], [11.093, 1.503, 5.409], [3.079, 4.309, 9.2], [5.266, 7.116, 0.522], [6.928, 11.973, 9.117], [13.997, 3.579, 7.525], [3.308, 7.054, 11.722], [11.621, 7.035, 3.491], [13.705, 12.154, 14.143], [0.883, 6.344, 2.786], [3.12, 12.658, 13.974], [11.029, 4.783, 6.368], [4.82, 0.97, 5.647], [12.526, 7.781, 10.589], [8.725, 9.797, 6.668]], "Se": [[0.604, 14.009, 11.555], [11.106, 0.017, 12.179], [12.83, 9.62, 2.328], [1.628, 12.166, 3.075], [6.272, 1.119, 9.014], [0.223, 5.274, 11.352], [12.502, 5.421, 0.346], [12.345, 8.338, 6.856], [5.45, 6.541, 7.81], [9.689, 7.654, 12.927], [4.273, 6.906, 3.934], [4.161, 9.854, 9.141], [9.358, 3.231, 13.786], [12.378, 1.535, 1.238], [1.41, 7.373, 8.451], [7.893, 3.152, 5.906], [8.749, 0.751, 2.584], [12.514, 12.106, 5.629]], "Te": [[8.195, 7.716, 3.01], [1.265, 10.089, 11.473], [6.008, 3.78, 2.707], [6.319, 12.983, 1.938], [1.108, 9.35, 5.127], [9.132, 2.725, 9.829], [5.095, 10.819, 4.882], [6.255, 9.646, 11.876], [8.16, 13.225, 5.916], [7.277, 14.066, 12.254], [9.055, 6.588, 8.801], [2.014, 8.984, 0.5], [9.714, 11.277, 14.22], [10.219, 10.702, 9.908], [2.725, 1.497, 2.335], [11.576, 3.881, 10.305], [6.343, 4.996, 11.698], [4.885, 1.869, 13.403], [12.163, 13.362, 3.432], [2.723, 4.2, 5.556], [1.296, 11.865, 7.819]]}}, "structure_relaxed_by_dft": {"cubic_cell_side_angstrom": 14.248, "positions_angstrom": {"Ge": [[5.966, 2.292, 7.063], [4.78, 12.246, 8.29], [7.649, 9.616, 9.003], [13.061, 5.506, 2.684], [1.126, 1.671, 10.229], [12.741, 2.998, 13.531], [3.013, 11.204, 1.383], [3.681, 8.68, 5.22], [11.353, 3.514, 4.613], [3.62, 8.187, 7.632], [9.552, 12.523, 12.137], [0.224, 6.848, 6.218], [13.992, 9.491, 9.197], [9.225, 1.498, 12.126], [8.349, 7.419, 6.404], [8.876, 1.148, 4.998], [1.768, 3.525, 11.749], [11.36, 9.374, 12.055], [4.505, 4.376, 7.497], [10.2, 2.277, 1.582], [6.666, 8.687, 1.352], [4.31, 14.234, 0.716], [13.687, 11.759, 1.972], [3.798, 3.694, 0.873], [3.787, 4.92, 11.184], [13.24, 2.208, 9.136], [13.591, 9.781, 13.523], [1.888, 12.416, 10.322], [6.567, 6.074, 4.626], [8.313, 13.81, 8.628], [4.34, 2.492, 4.066], [13.803, 13.578, 6.871], [8.147, 9.409, 13.766], [5.388, 7.33, 12.568], [5.266, 10.682, 2.228], [1.39, 2.229, 6.805], [10.74, 6.862, 5.592], [0.626, 5.644, 13.764], [0.691, 8.484, 2.593], [10.916, 8.437, 8.864]], "S": [[0.598, 0.672, 5.393], [9.997, 4.085, 2.924], [13.462, 3.676, 3.866], [12.438, 0.206, 8.435], [4.021, 12.88, 10.466], [2.441, 1.13, 8.476], [1.056, 3.174, 13.9], [11.061, 1.478, 5.439], [2.965, 4.445, 9.103], [5.51, 6.943, 0.531], [6.949, 11.946, 9.201], [13.933, 3.497, 7.441], [3.288, 7.047, 11.775], [11.607, 6.978, 3.468], [13.617, 12.056, 14.024], [0.925, 6.257, 2.703], [3.035, 12.697, 13.961], [10.997, 4.769, 6.394], [4.818, 0.98, 5.617], [12.406, 7.857, 10.568], [8.343, 9.665, 6.775]], "Se": [[0.645, 14.011, 11.54], [11.132, 0.103, 12.146], [12.819, 9.515, 2.234], [1.568, 12.112, 3.038], [6.242, 1.114, 9.041], [0.221, 5.282, 11.282], [12.43, 5.38, 0.348], [12.392, 8.252, 6.771], [5.415, 6.548, 7.785], [9.602, 7.793, 12.812], [4.204, 6.85, 3.875], [4.396, 9.778, 9.116], [9.304, 3.233, 13.82], [12.395, 1.512, 1.268], [1.383, 7.51, 8.393], [7.879, 3.155, 5.957], [8.768, 0.702, 2.618], [12.506, 12.012, 5.603]], "Te": [[8.15, 7.678, 3.131], [1.225, 10.101, 11.397], [6.036, 3.724, 2.643], [6.303, 13.047, 1.89], [1.099, 9.242, 5.059], [9.107, 2.79, 9.837], [5.09, 10.799, 4.829], [6.099, 9.803, 12.141], [8.13, 13.176, 5.955], [7.348, 13.96, 12.174], [9.12, 6.546, 8.852], [2.221, 8.883, 0.554], [9.628, 11.38, 0.293], [10.225, 10.908, 10.035], [2.667, 1.523, 2.316], [11.591, 3.858, 10.295], [6.356, 5.094, 11.553], [4.849, 1.899, 13.328], [12.093, 13.23, 3.401], [2.692, 4.19, 5.463], [1.323, 11.87, 7.814]]}}, "run_times": ["melt and quench on a learned NEP in LAMMPS, and an anneal on PET-MAD-S 1.6, 6 runs (100 atoms): 1,198 to 1,264 s each on 4 vCPUs (AMD EPYC).", "r²SCAN+rVV10 relaxation in VASP, 6 runs (100 atoms): 361 to 944 s each on 16 vCPUs (AMD EPYC, Intel Xeon).", "r²SCAN response to a field in VASP, 4 runs (100 atoms): 1,571 to 3,294 s each on 16 vCPUs (AMD EPYC, Intel Xeon).", "r²SCAN+rVV10 force constants in VASP, 4 runs (100 atoms): 514 to 706 s each on 16 vCPUs (AMD EPYC, Intel Xeon).", "r²SCAN+rVV10 elastic constants in VASP, 6 runs (100 atoms): 737 to 891 s each on 16 vCPUs (AMD EPYC, Intel Xeon).", "HSE06 levels in VASP, 4 runs (100 atoms): 145 to 241 s each on 16 vCPUs (AMD EPYC, Intel Xeon).", "r²SCAN optical spectrum in VASP, 4 runs (100 atoms): 427 to 840 s each on 16 vCPUs (AMD EPYC, Intel Xeon)."]}